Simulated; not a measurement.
{"formula": "RbTl2HCl4", "space_group": "Fmm2", "property": "spin–orbit splittings at the band edges", "method": {"name": "r²SCAN with spin–orbit coupling", "program": "dft", "known_error": "In our tests on 11 semiconductors with no atom heavier than tellurium, r²SCAN's split-off energies were typically 5% under the measured ones (in Carrier and Wei, arXiv:cond-mat/0403409), while its gaps are usually too narrow, and its spin splittings have had only one test against measurement (Sakano et al., arXiv:1205.3005)."}, "notes": ["The bands, and so the gap, were made self-consistent with spin–orbit coupling, with no atom moved.", "The ground state's gap with the coupling is from another run, whose band edges were sought in another way.", "Coordinates of k are in the reciprocal axes of the conventional cell.", "The remaining notes are on the crystal's structure and ground state.", "Without spin–orbit coupling, the gap in r²SCAN+rVV10 of a halide of Tl or Pb is typically about 10% too narrow.", "With spin–orbit coupling a gap in r²SCAN+rVV10 is usually too narrow, so it needn't be nearer the real one than the gap without."], "structure": {"cell": {"a": 8.773, "b": 13.003, "c": 8.961}, "sites": [["Rb", "4a", 0, 0, 0], ["Tl", "8b", 0.25, 0.25, 0.2237], ["H", "4a", 0, 0, 0.6607], ["Cl", "8c", 0, 0.2436, 0.9755], ["Cl", "8d", 0.177, 0, 0.6754]], "relaxed_in": "r²SCAN+rVV10", "starting_structure": "a calculated one from the Alexandria database"}, "values": {"r²SCAN_gap_without_the_coupling_eV": 3.08, "r²SCAN_gap_with_the_coupling_eV": 2.79, "valence_top_at": "zone-boundary point k = (0, 0, 1)", "conduction_bottom_at": "near k = (0, 0.08, 1)", "valence_spin_splitting_meV": 0, "valence_spin_splitting_coefficient_α_eV_Å": "under 0.05", "conduction_spin_splitting_meV": 8, "conduction_spin_splitting_coefficient_α_eV_Å": 0.1}, "ground_state": {"method": "r²SCAN+rVV10", "program": "dft", "energy_above_hull_meV_per_atom": 92, "magnetic_order": "none"}, "notes_on_the_results": {"notes": ["Without the coupling, neither edge is a threefold level that lies clear of the other bands, so no split-off energy is given.", "Spins at the valence edge: the band's two branches lie within 1 meV of each other. Near the zone-boundary point k = (0, 0, 1) they have no splitting that is linear in k, or one with a coefficient under 0.05 eV Å. The fit gives about 0.033, which is too small to be resolved here.", "Spins at the conduction edge: the band's two branches lie 8.1 meV apart. The edge lies 0.040 Å⁻¹ from the zone-boundary point k = (0, 0, 1), where time reversal makes them meet, and 1.7 meV lower than the band there. Near that point they part by 2αk, with a linear coefficient α of 0.10 eV Å across [0 0 1] and next to nothing along it. The spins circle round the point at right angles to k, in Rashba's pattern. Their component along any one axis makes up at most 52% of their squared length, with each direction of k weighted by its splitting squared. Rashba's pattern makes up 100% of the spins' squared length, with the same weights."]}, "run_times": {"this_property": ["r²SCAN single point, 2 runs (8 atoms): 11 s (45 k-points) and 18 s (147 k-points) on 4 vCPUs (Intel Xeon).", "r²SCAN single point with band energies, 2 runs (8 atoms, 45 k-points): 9 s (bands at 25 k-points) and 28 s (bands at 64 k-points) on 4 vCPUs.", "r²SCAN+SOC single point with band energies (8 atoms, 45 k-points, with a search for the band edges over many further k-points): 29 s on 16 vCPUs (Intel Xeon).", "Together these used 12 vCPU-minutes."]}}